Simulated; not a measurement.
{"formula": "Ba6BiB3S12", "space_group": "P2_1/c", "property": "relaxed structure and ground state", "method": {"name": "revPBE", "program": "dft", "in_general": "The crystal is relaxed with density functional theory in a plane-wave PAW code, using revPBE, a GGA functional, with spin. DFT starts from a learned potential's guess (PET-MAD or PET-OMat) where that lies near the starting structure, and from the starting structure too where the guess goes far. A few collinear magnetic orders are tried wherever a moment survives, and the relaxation keeps the starting symmetry unless such an order lowers it. All this is at 0 K, for perfectly ordered crystals, without zero-point energy, spin–orbit coupling, a Hubbard U or long-range dispersion forces.", "caveats": ["Spin–orbit coupling, which is left out, may narrow this gap. In our tests on 266 insulators with bismuth, pooled over methods from PBE and r²SCAN to hybrids and G₀W₀, it took 0.45 eV off the gap in the median, and up to 1.7."]}, "structure": {"cell": {"a": 13.275, "b": 21.513, "c": 8.743, "beta": 102.55}, "sites": [["Ba", "4e", 0.0128, 0.1545, 0.3521], ["Ba", "4e", 0.1061, 0.6333, 0.668], ["Ba", "4e", 0.2599, 0.0808, 0.0589], ["Ba", "4e", 0.2645, 0.0077, 0.5575], ["Ba", "4e", 0.3722, 0.6398, 0.4103], ["Ba", "4e", 0.4943, 0.6624, 0.9569], ["Bi", "4e", 0.2567, 0.2522, 0.7314], ["B", "4e", 0.0567, 0.0082, 0.7662], ["B", "4e", 0.2491, 0.7221, 0.0273], ["B", "4e", 0.4744, 0.5274, 0.7354], ["S", "4e", 0.0783, 0.0136, 0.2475], ["S", "4e", 0.0943, 0.0856, 0.7077], ["S", "4e", 0.0952, 0.2059, 0.0308], ["S", "4e", 0.1645, 0.7252, 0.3968], ["S", "4e", 0.1593, 0.5471, 0.3481], ["S", "4e", 0.2169, 0.6393, 0.0308], ["S", "4e", 0.2614, 0.147, 0.4025], ["S", "4e", 0.3431, 0.5546, 0.7346], ["S", "4e", 0.3711, 0.7504, 0.6514], ["S", "4e", 0.3918, 0.2069, 0.0816], ["S", "4e", 0.4321, 0.0829, 0.8127], ["S", "4e", 0.4894, 0.5527, 0.2086]], "relaxed_in": "revPBE", "starting_structure": "a measured one from the Crystallography Open Database", "before_relaxation": {"space_group": "P2_1/c", "cell": {"a": 12.946, "b": 21.17, "c": 8.421, "beta": 101.69}, "sites": [["Ba", "4e", 0.0121, 0.1581, 0.3697], ["Ba", "4e", 0.1096, 0.6322, 0.659], ["Ba", "4e", 0.2637, 0.0824, 0.0614], ["Ba", "4e", 0.2684, 0.012, 0.5496], ["Ba", "4e", 0.369, 0.6377, 0.4052], ["Ba", "4e", 0.4862, 0.6665, 0.9697], ["Bi", "4e", 0.26, 0.247, 0.738], ["B", "4e", 0.057, 0.0057, 0.7698], ["B", "4e", 0.2371, 0.7207, 0.0279], ["B", "4e", 0.472, 0.5306, 0.7349], ["S", "4e", 0.0785, 0.0187, 0.2383], ["S", "4e", 0.0923, 0.0848, 0.7096], ["S", "4e", 0.1096, 0.2049, 0.0266], ["S", "4e", 0.135, 0.7372, 0.3934], ["S", "4e", 0.1645, 0.5486, 0.3459], ["S", "4e", 0.2303, 0.6353, 0.0316], ["S", "4e", 0.2629, 0.1525, 0.4189], ["S", "4e", 0.3371, 0.5563, 0.7297], ["S", "4e", 0.3468, 0.74, 0.659], ["S", "4e", 0.4086, 0.206, 0.1158], ["S", "4e", 0.4334, 0.0874, 0.8146], ["S", "4e", 0.4934, 0.5497, 0.2036]]}}, "values": {"volume_Å3_per_atom": 27.7, "density_g_per_cm3": 3.95, "formation_energy_eV_per_atom": -1.377, "band_gap_eV": 2.61, "least_direct_gap_eV": 2.63, "magnetic_order": "none"}, "measured": ["The calculation began from the structure of COD 4342933 (Li et al., Inorganic Chemistry, 2015, doi:10.1021/acs.inorgchem.5b00189)."], "notes_on_the_results": {"notes": ["Relaxed Ba₆BiB₃S₁₂: space group P2_1/c, 88 atoms in the primitive cell, 27.70 Å³ per atom, 3.95 g/cm³", "Neighbours: Ba1 and Ba2 have 8 S at 3.20 to 3.63 Å [more S from 4.36 Å]. Ba3 has 9 S at 3.21 to 3.55 Å. Ba4 has 8 S at 3.22 to 3.48 Å. Ba5 has 9 S at 3.18 to 3.51 Å. Ba6 has 7 S at 3.21 to 3.39 Å [1 more S at 3.91 Å]. Bi has 4 S (3 at 2.59 to 2.63 and 1 at 3.34 Å) [BiS₃ trigonal pyramid; 1 more S at 3.67 Å]. B1, B2 and B3 have 3 S at 1.81 to 1.84 Å. S1, S2, S4, S6, S9, S11 and S12 have 1 B at 1.81 to 1.84 Å and 4 Ba at 3.18 to 3.63 Å. S3 and S7 have 1 Bi at 2.62 to 2.63 Å and 4 Ba at 3.23 to 3.45 Å. S5 and S8 have 1 B at 1.83 to 1.84 Å and 5 Ba at 3.36 to 3.55 Å. S10 has 2 Bi at 2.59 and 3.34 Å and 3 Ba (1 at 3.21, 1 at 3.24 and 1 at 3.44 Å). The shortest Ba–B distance is 3.47 Å and Ba–Bi 3.90 Å.", "DFT ends in this structure both from the starting structure and from a learned potential's guess.", "Formation energy: −1.377 eV per atom, from bcc Ba (space group Im-3m), rhombohedral Bi (space group R-3m), α-rhombohedral B (space group R-3m) and orthorhombic S₈ (space group Fddd).", "Magnetism: no moments survive from a start with parallel spins.", "Band gap (revPBE): 2.61 eV, indirect, from the zone-boundary point k = (0.5, 0, 0) to a point near k = (0.17, 0, 0.37). At their nearest, the two edges' k-points lie 0.29 Å⁻¹ apart. The least direct gap is 2.63 eV, at a point near k = (0.28, 0, 0.37). Spin–orbit coupling, which is left out, may narrow this gap. In our tests on 266 insulators with bismuth, pooled over methods from PBE and r²SCAN to hybrids and G₀W₀, it took 0.45 eV off the gap in the median, and up to 1.7. Here k is in the reciprocal axes of the conventional cell."]}, "run_times": {"this_calculation": ["The learned potential PET-MAD, first guess at the structure, which DFT may not use (88 atoms): 37 s on 4 vCPUs (AMD EPYC).", "revPBE single point, 3 runs (88 atoms): from 33 s (6 k-points, spin-polarised) to 2.1 min (24 k-points) on 16 vCPUs, summing to 3.4 min.", "revPBE relaxation, 2 runs (88 atoms, 7 steps): 39 s (4 k-points) and 51 s (6 k-points) on 16 vCPUs (Intel Xeon).", "revPBE single point with band energies, 3 runs (88 atoms, 6 k-points): from 49 s (bands at 11 k-points) to 1.7 min (bands at 47 k-points) on 16 vCPUs (AMD EPYC), summing to 4.1 min.", "Together these used 2.4 vCPU-hours."]}}